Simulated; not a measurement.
{"formula": "TlCe(CO3)2", "space_group": "C2/c", "property": "band gap", "method": {"name": "HSE06, without phonons or spin–orbit coupling", "program": "dft", "known_error": "We have no test on such magnets, and in our tests on 44 magnetic insulators of 3d metals HSE06 missed the measured gap by 0.7 eV on average."}, "notes": ["Spin–orbit coupling, which is left out, may narrow this gap.", "In our tests on 202 insulators with thallium, it took 0.15 eV off the gap in the median, and up to 1.0.", "Coordinates of k are in the reciprocal axes of the conventional cell.", "The remaining notes are on the crystal's structure and ground state.", "r²SCAN+U can choose the wrong magnetic order, or give one to a crystal that really has none."], "caution": "The crystal's structure or ground state is in some doubt; see the notes after the results.", "values": {"band_gap_eV": 4.45, "gap_type": "direct", "valence_top_at": "zone-boundary point k = (0, 1, 0)", "conduction_bottom_at": "zone-boundary point k = (0, 1, 0)", "least_direct_gap_eV": 4.45, "band_gap_with_spin_orbit_eV": null, "sizes_of_the_largest_moments_within_atomic_spheres_μB": {"Ce": 0.95}}, "structure": {"cell": {"a": 8.986, "b": 9.786, "c": 7.208, "beta": 111.88}, "sites": [["Tl", "4e", 0, 0.1174, 0.25], ["Ce", "4e", 0, 0.6068, 0.25], ["C", "8f", 0.2314, 0.3835, 0.2609], ["O", "8f", 0.0915, 0.3851, 0.1153], ["O", "8f", 0.1716, 0.2146, 0.7192], ["O", "8f", 0.2356, 0.0158, 0.6161]], "relaxed_in": "r²SCAN+U (U = 1 eV on Ce)", "starting_structure": "a calculated one from the Alexandria database"}, "ground_state": {"method": "r²SCAN+U", "program": "dft", "energy_above_hull_meV_per_atom": 0, "band_gap_eV": 2.04, "band_gap_with_spin_orbit_eV": 2.0, "magnetic_order": "ferromagnetic", "kind_of_order_is_decided_in_this_method": false}, "notes_on_the_results": {"notes": ["Both edges belong to the majority spin.", "The valence bands are as high at the zone-boundary point k = (0.5, 0.5, 0), to within 0.01 eV.", "HSE06 with spin–orbit coupling isn't set up here for magnets. The change that the coupling makes in r²SCAN+U would leave a gap of 4.41 eV, but what it does to this partly filled shell there needn't hold in HSE06.", "The remaining notes are on the crystal's structure and ground state.", "The magnetic order is undecided, since the lowest states are too close to rank with confidence."]}, "run_times": {"this_property": ["HSE06 single point with band energies (20 atoms, 45 k-points, bands at 7 k-points, spin-polarised): 15 min on 16 vCPUs (Intel Xeon)."]}}